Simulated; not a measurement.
{"formula": "AgZn2WO6", "space_group": "P1", "property": "band gap", "method": {"name": "HSE06, without phonons or spin–orbit coupling, but for the values that name the coupling", "program": "dft", "known_error": "We have no test on such magnets, and in our tests on 44 magnetic insulators of 3d metals HSE06 missed the measured gap by 0.7 eV on average."}, "notes": ["Whether the gap is direct is judged in the zone of the magnetic cell, which is twice as large as the crystal's primitive cell and folds its bands.", "That is with the moments along c, and is only an estimate, since a magnet's band edges may be other states in the two methods.", "The remaining notes are on the crystal's structure and ground state.", "r²SCAN can choose the wrong magnetic order, or give one to a crystal that really has none."], "values": {"band_gap_eV": 1.87, "gap_type": "indirect", "least_direct_gap_eV": 2.07, "band_gap_with_spin_orbit_eV": 1.87, "sizes_of_the_largest_moments_within_atomic_spheres_μB": {"Ag": 0.49, "O": 0.15}}, "structure": {"cell": {"a": 5.056, "b": 5.479, "c": 5.577, "alpha": 115.8, "beta": 115.7, "gamma": 89.36}, "sites": [["Ag", "1a", 0, 0, 0], ["Zn", "1a", 0.1709, 0.6865, 0.4522], ["Zn", "1a", 0.783, 0.1769, 0.4634], ["W", "1a", 0.4874, 0.4973, 0.9928], ["O", "1a", 0.1687, 0.2158, 0.8346], ["O", "1a", 0.2528, 0.7138, 0.8367], ["O", "1a", 0.4952, 0.6955, 0.369], ["O", "1a", 0.5648, 0.3355, 0.6704], ["O", "1a", 0.8174, 0.3347, 0.2106], ["O", "1a", 0.8599, 0.8263, 0.2116]], "relaxed_in": "r²SCAN", "starting_structure": "a calculated one from the Materials Project"}, "ground_state": {"method": "r²SCAN", "program": "dft", "energy_above_hull_meV_per_atom": 92, "band_gap_eV": 0.66, "band_gap_with_spin_orbit_eV": 0.65, "magnetic_order": "antiferromagnetic"}, "notes_on_the_results": {"notes": ["Spin–orbit coupling doesn't change the gap in r²SCAN on this structure, and so is taken not to change HSE06's."]}, "run_times": {"this_property": ["HSE06 single point with band energies (20 atoms, 32 k-points, bands at 7 k-points, spin-polarised): 71 s on 16 vCPUs (AMD EPYC)."]}}